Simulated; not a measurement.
{"formula": "MgZrIr4Zn2", "space_group": "P4/mmm", "property": "relaxed structure and formation energy", "method": {"name": "r²SCAN", "program": "our DFT code", "known_error": "On alloys and other crystals with few anions or none in our tests, it missed measured formation enthalpies by 0.05 eV per atom and volumes by 1.5% on average. Its competing phases and elements may have used any of our builds. Put on one zero, their energies agreed within 0.13 meV per atom in nine of ten, but about one magnetic run in fifty ended in another state."}, "notes": ["A learned potential took the relaxation's first steps, and DFT finished it. No distortion of lower symmetry was looked for, except any that an order of spins or orbitals brings, so the crystal may be unstable against one.", "The values with spin–orbit coupling rest on a further run, with no atom moved. All the others leave it out. In our tests on six compounds, our DFT code and VASP differed by 0.01 eV per atom on average in the coupling's effect on the formation energy.", "The hull is built from a list of measured and predicted phases of these elements, in the same method. Most of those were relaxed by a learned potential and then loosely by DFT, which in a few left the potential's cell as it was.", "In our tests the cohesive energies of 22 transition metals missed by 0.4 eV per atom on average, and a compound carries its elements' errors in proportion.", "The states at the Fermi level are averaged over about 0.1 eV.", "A label such as Zn1 counts that element's sites, in the structure's order.", "The formation energy is relative to hcp Mg, ω-Zr (lower in r²SCAN than its usual form), fcc Ir and hcp Zn.", "Our list of phases has no other structure of this formula, so none was compared."], "values": {"formation_energy_eV_per_atom": -0.518, "energy_above_hull_meV_per_atom": 65, "cohesive_energy_eV_per_atom": 5.37, "band_gap_eV": 0.0, "states_at_fermi_level_per_eV_per_atom": 0.32, "unenhanced_sommerfeld_coefficient_mJ_per_K2_per_mol_of_atoms": 0.75, "density_g_per_cm3": 14.2, "volume_Å3_per_atom": 14.84, "magnetic_order": "none", "formation_energy_with_spin_orbit_eV_per_atom": -0.494, "band_gap_with_spin_orbit_eV": 0.0, "states_at_fermi_level_with_spin_orbit_per_eV_per_atom": 0.34, "dimensions_of_bonding": 3, "is_polar": false, "nearest_neighbours_Å": {"Ir–Zn": 2.65, "Mg–Ir": 2.65, "Zr–Ir": 2.71}, "neighbours": {"Mg": "8 Ir at 2.65 Å and 6 Zn (4 at 3.09 and 2 at 3.10 Å)", "Zr": "8 Ir at 2.71 Å and 6 Zn (4 at 3.09 and 2 at 3.10 Å)", "Ir": "2 Mg at 2.65 Å, 4 Zn (2 at 2.65 and 2 at 2.71 Å), 2 Zr at 2.71 Å and 5 Ir (1 at 2.99 and 4 at 3.09 Å)", "Zn1": "8 Ir at 2.71 Å, 4 Zr at 3.09 Å and 2 Mg at 3.10 Å", "Zn2": "8 Ir at 2.65 Å, 4 Mg at 3.09 Å and 2 Zr at 3.10 Å"}, "lowest_mixture_of_other_formulas": [{"formula": "ZrIr3", "space_group": "Pm-3m", "share_of_atoms": 0.5, "formation_energy_eV_per_atom": -0.802, "structure_is_from": "the Materials Project"}, {"formula": "Mg2IrZn3", "space_group": "R-3m", "share_of_atoms": 0.231, "formation_energy_eV_per_atom": -0.386, "structure_is_from": "Alexandria"}, {"formula": "MgIrZn", "space_group": "Imma", "share_of_atoms": 0.144, "formation_energy_eV_per_atom": -0.384, "structure_is_by_analogy": true}, {"formula": "Ir4Zn9", "space_group": "I4/mmm", "share_of_atoms": 0.125, "formation_energy_eV_per_atom": -0.305, "structure_is_from": "our own calculations"}], "energy_above_that_mixture_meV_per_atom": 65}, "structure": {"cell": {"a": 4.377, "c": 6.197}, "sites": [["Mg", "1a", 0, 0, 0], ["Zr", "1d", 0.5, 0.5, 0.5], ["Ir", "4i", 0, 0.5, 0.2411], ["Zn", "1b", 0, 0, 0.5], ["Zn", "1c", 0.5, 0.5, 0]], "relaxed_in": "r²SCAN", "before_relaxation": {"source": "a calculated one from the Open Quantum Materials Database", "space_group": "P4/mmm", "cell": {"a": 4.422, "c": 6.225}, "sites": [["Mg", "1a", 0, 0, 0], ["Zr", "1d", 0.5, 0.5, 0.5], ["Ir", "4i", 0, 0.5, 0.2411], ["Zn", "1b", 0, 0, 0.5], ["Zn", "1c", 0.5, 0.5, 0]]}}, "notes_on_the_results": {"notes": ["No lower state came from starting with parallel spins."]}, "run_times": {"relaxation_and_ground_state": ["The learned potential PET-MAD, first guess at the structure, which DFT may not use (8 atoms): 10 s on 4 vCPUs (AMD EPYC).", "Our DFT code, r²SCAN single point, 5 runs (8 atoms): from 9 s (72 k-points, spin-polarised) to 18 s (720 k-points) on 4 vCPUs (Intel Xeon), summing to 65 s.", "Our DFT code, r²SCAN relaxation (8 atoms, 288 k-points, 6 steps): 18 s on 4 vCPUs (Intel Xeon).", "Our DFT code, r²SCAN relaxation (8 atoms, 720 k-points, 4 steps): 9 s on 16 vCPUs (AMD EPYC).", "Our DFT code, r²SCAN single point with band energies (8 atoms, 392 k-points, bands at 186 k-points): 25 s on 4 vCPUs (Intel Xeon).", "Our DFT code, r²SCAN single point with density of states (8 atoms, 245 k-points, 1,960-point k-mesh for the density of states): 16 s on 4 vCPUs (Intel Xeon).", "Our DFT code, r²SCAN+SOC single point with density of states (8 atoms, 245 k-points, 1,960-point k-mesh for the density of states): 18 s on 16 vCPUs (Intel Xeon).", "Together these used 16 vCPU-minutes."]}}